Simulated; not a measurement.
{"formula": "Cs2Ac2NpSe6", "space_group": "C2/m", "property": "effective masses", "method": {"name": "r²SCAN+rVV10 without spin–orbit coupling or phonons, as the bare bands' conductivity masses, averaged over each edge's carriers at 300 K", "program": "The DFT code and BoltzTraP2 26.3.1"}, "notes": ["A carrier's mass is the harmonic mean over directions.", "The distance to the next band is the least at one k-point, among the states within 0.1 eV of the edge.", "The masses are averaged over magnetic domains.", "The moments are held in their order, which a real crystal may have lost at 300 K. Another order, even of nearly the same energy, can halve or double a heavy mass.", "Values are capped at 50 mₑ. A heavier mass is only rough, and the interpolation's noise can make it far too light.", "In reality an actinide's 5f bands are much changed by spin–orbit coupling and by correlation, which are left out, so the figures for any edge that is made of them are only a rough guide.", "The remaining notes are on the crystal's structure and ground state.", "A partly filled 5f shell has several states in r²SCAN, and a calculation can end in one that is up to 0.1 eV per atom above the lowest, with another gap and another ranking of the magnetic orders.", "The ground state's moments on neptunium are the spins alone, without the orbital moments that spin–orbit coupling brings. The real moments on neptunium, and their order, may be quite different, or they may vanish.", "r²SCAN puts the filled 5f levels of neptunium too high and the empty ones too low, so the real gap may be much wider than r²SCAN's.", "With spin–orbit coupling a gap in r²SCAN+rVV10 is usually too narrow, so it needn't be nearer the real one than the gap without.", "r²SCAN+rVV10 can choose the wrong magnetic order, or give one to a crystal that really has none."], "caution": "Some of these results are doubtful; see the notes after them.", "structure": {"cell": {"a": 7.744, "b": 13.252, "c": 8.821, "beta": 107.38}, "sites": [["Cs", "4g", 0, 0.1724, 0], ["Ac", "4h", 0, 0.3343, 0.5], ["Np", "2c", 0, 0, 0.5], ["Se", "4i", 0.24, 0, 0.3106], ["Se", "8j", 0.2191, 0.155, 0.6894]], "relaxed_in": "r²SCAN+rVV10", "starting_structure": "a calculated one from the Alexandria database"}, "values": {"electron_mass_mₑ": 13, "electron_masses_by_direction_mₑ": {"along b": 9.0, "along a": 9.3, "normal to the ab plane": "over 50"}, "electron_density_of_states_mass_mₑ": 13, "effective_density_of_conduction_states_at_300_K_per_cm3": 1.1e+21, "distance_to_the_next_conduction_band_of_its_spin_eV": 0.0, "hole_mass_mₑ": 3.6, "hole_masses_by_direction_mₑ": {"along b": 1.6, "along a": 4.7, "normal to the ab plane": "over 50"}, "hole_density_of_states_mass_mₑ": 4.9, "effective_density_of_valence_states_at_300_K_per_cm3": 2.7e+20, "distance_to_the_next_valence_band_of_its_spin_eV": 0.03}, "ground_state": {"method": "r²SCAN+rVV10", "program": "dft", "energy_above_hull_meV_per_atom": 45, "magnetic_order": "antiferromagnetic"}, "notes_on_the_results": {"notes": ["Electrons: 8.98 mₑ along b, 9.33 along a and 250 normal to the ab plane, with a harmonic mean of 13.5. Their density-of-states mass, with all bands and valleys, is 12.7 mₑ. At the edge's own wavevector, the next band of its spin lies 0.06 eV higher. Among the states within 0.1 eV of the edge, that vertical distance falls to zero.", "Holes: 1.64 mₑ along b, 4.66 along a and 110 normal to the ab plane, with a harmonic mean of 3.59. Their density-of-states mass, with all bands and valleys, is 4.93 mₑ. At the edge's own wavevector, the next band of its spin lies 0.11 eV lower. Among the states within 0.1 eV of the edge, that vertical distance falls to about 0.03 eV.", "The gap of these bands, 1.41 eV, is well under HSE06's, 2.49, so their edges may be other states than the real ones, or have other shapes.", "The magnetic cell is twice as large as the crystal's primitive cell. That folds the bands, so the next band can be the same one, brought from another wavevector.", "The remaining notes are on the crystal's structure and ground state.", "The ground state's band edges weren't searched for again with spin–orbit coupling, so its gap with that may be too wide."], "on_the_method": {"known_error": "We have no test on magnets or on bands as narrow as its electrons' and holes', whose masses depend strongly on the functional, and whose real carriers often hop as small polarons."}}, "run_times": {"this_property": ["r²SCAN+rVV10 single point with band energies, 5 runs (22 atoms, 60 k-points, spin-polarised): from 9.3 min (bands at 38 k-points) to 20 min (bands at 281 k-points) on 32 vCPUs (Intel Xeon), summing to 72 min.", "BoltzTraP2, band interpolation and Boltzmann transport (22 atoms, 18 bands, 507 irreducible k-points): 9 s on 4 vCPUs (AMD EPYC).", "Together these used 38 vCPU-hours."]}}